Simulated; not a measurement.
{"formula": "IrAs2", "space_group": "P2_1/c", "property": "relaxed structure and ground state", "method": {"name": "r²SCAN+D4", "program": "dft", "in_general": "The crystal is relaxed with density functional theory in a plane-wave PAW code, using r²SCAN+D4, with spin. That is r²SCAN, a meta-GGA functional, with the D4 correction for dispersion forces. DFT starts from a learned potential's guess (PET-MAD or PET-OMat) where that lies near the starting structure, and from the starting structure too where the guess goes far. A few collinear magnetic orders are tried wherever a moment survives, and the relaxation keeps the starting symmetry unless such an order lowers it. All this is at 0 K, for perfectly ordered crystals, without zero-point energy, spin–orbit coupling or a Hubbard U. D4 adds an attraction between pairs of atoms, whose strength goes by their elements, their numbers of neighbours and their estimated charges, and a term for triples. For many elements the pairs' strength can change abruptly with the number of neighbours, which put steps of up to 40 meV per atom in the energies of their measured crystals as we scaled the cells. Such steps turned up with Be, Na, Mg, K, Ca, Cr, Mn, Fe, Co, Ni, Rb, Sr, Tc, Ru, Pd, In, Sn, Cs, Ba, Eu, Re, Os, Tl and Pb, though seldom with some of them. Smaller ones, of up to about 7 meV per atom, also turned up with some of the other elements, most often Mo and W."}, "structure": {"cell": {"a": 6.067, "b": 6.078, "c": 6.169, "beta": 112.95}, "sites": [["Ir", "4e", 0.2275, 0.0003, 0.2082], ["As", "4e", 0.1618, 0.1291, 0.8156], ["As", "4e", 0.3455, 0.6258, 0.1261]], "relaxed_in": "r²SCAN+D4", "starting_structure": "a measured one from the Crystallography Open Database", "before_relaxation": {"space_group": "P2_1/c", "cell": {"a": 6.055, "b": 6.072, "c": 6.159, "beta": 113.2}, "sites": [["Ir", "4e", 0.218, 0, 0.207], ["As", "4e", 0.162, 0.134, 0.818], ["As", "4e", 0.349, 0.625, 0.13]]}}, "values": {"volume_Å3_per_atom": 17.46, "density_g_per_cm3": 10.85, "formation_energy_eV_per_atom": -0.575, "band_gap_eV": 0.92, "least_direct_gap_eV": 1.23, "magnetic_order": "none"}, "measured": ["Measured at an unlisted temperature: a = 6.055 Å, b = 6.072 Å, c = 6.159 Å and β = 113.20° (Acta Chemica Scandinavica, 1971; COD 9009907). The relaxed volume is 0.7% larger. In the measured cell, the relaxed fractional coordinates put every atom within 0.06 Å of its measured place."], "notes_on_the_results": {"notes": ["Relaxed IrAs₂: space group P2_1/c, 12 atoms in the primitive cell, 17.46 Å³ per atom, 10.85 g/cm³", "Neighbours: Ir has 6 As at 2.42 to 2.51 Å and 1 Ir at 2.95 Å [IrAs₆ octahedron, angles 81 to 105°]. As1 has 3 Ir (1 at 2.42, 1 at 2.43 and 1 at 2.44 Å) and 1 As at 2.45 Å. As2 has 1 As at 2.45 Å and 3 Ir (2 at 2.50 and 1 at 2.51 Å).", "Formation energy: −0.575 eV per atom, from fcc Ir (space group Fm-3m) and grey As (space group R-3m).", "Magnetism: no moments survive from a start with parallel spins.", "Band gap (r²SCAN+D4): 0.92 eV, indirect, from the zone-boundary point k = (0.5, 0, 0) to Γ. The least direct gap is 1.23 eV, at a point near k = (0.43, 0.49, −0.54). Here k is in the reciprocal axes of the conventional cell."]}, "run_times": {"this_calculation": ["r²SCAN+D4 single point, 3 runs (12 atoms): from 26 s (48 k-points, spin-polarised) to 50 s (180 k-points) on 4 vCPUs (Intel Xeon), summing to 1.9 min.", "r²SCAN+D4 relaxation (12 atoms, 96 k-points, 8 steps): 10 s on 16 vCPUs (Intel Xeon).", "r²SCAN+D4 single point with band energies, 2 runs (12 atoms, 5×5×5 k-mesh): 9 s (bands at 62 k-points) and 16 s (bands at 192 k-points) on 16 vCPUs.", "r²SCAN+D4 single point with band energies, 3 runs (12 atoms, 5×5×5 k-mesh): from 31 s (bands at 27 k-points) to 40 s (bands at 26 k-points) on 4 vCPUs (Intel Xeon), summing to 1.8 min.", "Together these used 24 vCPU-minutes."]}}